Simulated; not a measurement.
{"formula": "Sr3Mg7Ga4", "space_group": "C2/m", "property": "plasma frequency and Fermi velocity", "method": {"name": "r²SCAN", "program": "The DFT code and BoltzTraP2 26.3.1", "known_error": "In our tests on 28 metals, its plasma frequencies missed the measured ones by 13% in the median and were mostly too high, most of all in the magnets Fe and FeSn, at 1.7 and 2.6 times the measured."}, "notes": ["BoltzTraP2 interpolated the bands from 1231 irreducible k-points. The sums over the Fermi surface are at 300 K, without spin–orbit coupling. The plasma frequency is Drude's, unscreened. All electrons are taken to have one mean free path λ, which isn't calculated. Correlations that make electrons heavier are left out."], "structure": {"cell": {"a": 17.438, "b": 4.641, "c": 10.755, "beta": 126.08}, "sites": [["Sr", "2a", 0, 0, 0], ["Sr", "4i", 0.304, 0, 0.2951], ["Mg", "2c", 0, 0, 0.5], ["Mg", "4i", 0.1639, 0, 0.4222], ["Mg", "4i", 0.3218, 0, 0.9841], ["Mg", "4i", 0.4923, 0, 0.7079], ["Ga", "4i", 0.1156, 0, 0.8299], ["Ga", "4i", 0.3378, 0, 0.7283]], "relaxed_in": "r²SCAN", "starting_structure": "a calculated one from the Alexandria database"}, "values": {"plasma_frequency_eV": 3.25, "rms_fermi_velocity_1e5_m_per_s": 4.67, "resistivity_times_mean_free_path_1e-16_ohm_m2": 22.9, "lowest_plasma_frequency_eV": 2.98, "highest_plasma_frequency_eV": 3.65, "resistivity_times_mean_free_path_along_best_axis_1e-16_ohm_m2": 17.8, "resistivity_times_mean_free_path_along_worst_axis_1e-16_ohm_m2": 27.5}, "ground_state": {"method": "r²SCAN", "program": "dft", "energy_above_hull_meV_per_atom": 18, "magnetic_order": "none"}, "notes_on_the_results": {"notes": ["The plasma frequency is 3.65 eV along b, 3.09 at 11° from c and 2.98 at 11° from the normal to the bc plane, with a root mean square of 3.25. On their own k-mesh, these sums have 0.47 states per eV and atom at the Fermi level.", "The resistivity times λ is 17.8 × 10⁻¹⁶ Ω m² along b, 25.9 at 12° from c and 27.5 at 12° from the normal to the bc plane, with a harmonic mean of 22.9."]}, "run_times": {"this_property": ["r²SCAN single point with band energies, 7 runs (14 atoms, 135 k-points): from 17 s (bands at 69 k-points) to 69 s (bands at 1,231 k-points) on 16 vCPUs (AMD EPYC), summing to 4.2 min.", "BoltzTraP2, band interpolation and Boltzmann transport, 4 runs (14 atoms, 8 bands): from 4 s (69 irreducible k-points) to 11 s (1,231 irreducible k-points) on 4 vCPUs (AMD EPYC), summing to 24 s.", "Together these used 69 vCPU-minutes."]}}